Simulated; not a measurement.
{"formula": "CrGa3", "space_group": "P4_2/mnm", "property": "Bader charges", "method": {"name": "r²SCAN, with Bader's analysis of the density", "program": "our DFT code", "known_error": "In our tests on over 100 crystals, our DFT code's and VASP's mean charges of an element differed by 0.01 e in the median, and by about 0.3 e at most, in perchlorates, where our DFT code's match a calculation with all the electrons."}, "notes": ["A Bader charge is not an oxidation state: in a salt it's usually smaller, and in an alloy it also counts how the atoms share the space.", "Our own script averages the atoms' charges, and gives any maximum of the density on a bond between two like atoms of a non-metal or metalloid to those atoms.", "The remaining notes are on the crystal's structure and ground state.", "r²SCAN puts the magnetic metals Cr, Fe and Co too low in energy beside many of their compounds, so one that has been made can seem unstable, most of all where that element is among its competing phases.", "In an intermetallic compound, boride, carbide or silicide of a transition metal, the gap in r²SCAN can be too wide as well as too narrow."], "caution": "The crystal's structure or ground state is in some doubt; see the notes after the results.", "values": {"mean_charges_e": {"Cr": 0.14, "Ga": -0.05}, "mean_basin_volumes_Å3": {"Cr": 12.1, "Ga": 18.2}}, "structure": {"cell": {"a": 6.148, "c": 7.066}, "sites": [["Cr", "4f", 0.1289, 0.1289, 0], ["Ga", "4c", 0, 0.5, 0], ["Ga", "8j", 0.3286, 0.3286, 0.2518]], "relaxed_in": "r²SCAN", "starting_structure": "a calculated one from the Open Quantum Materials Database"}, "ground_state": {"method": "r²SCAN", "program": "our DFT code", "energy_above_hull_meV_per_atom": 83, "magnetic_order": "none"}, "notes_on_the_results": {"notes": ["The remaining notes are on the crystal's structure and ground state.", "Another structure of this formula, one built by analogy with a form of CrAl₃, in space group I4/mmm, lies 20 meV per atom below the crystal."]}, "run_times": {"this_property": ["Our DFT code, r²SCAN single point with Bader charges (16 atoms, 150 k-points): 83 s on 4 vCPUs (AMD EPYC)."]}}